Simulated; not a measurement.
{"formula": "Sr3Zn", "space_group": "Cmcm", "property": "Bader charges", "method": {"name": "r²SCAN, with Bader's analysis of the density", "program": "our DFT code", "known_error": "In our tests on over 100 crystals, our DFT code's and VASP's mean charges of an element differed by 0.01 e in the median, and by about 0.3 e at most, in perchlorates, where our DFT code's match a calculation with all the electrons."}, "notes": ["A Bader charge is not an oxidation state: in a salt it's usually smaller, and in an alloy it also counts how the atoms share the space.", "Our own script averages the atoms' charges, and gives any maximum of the density on a bond between two like atoms of a non-metal or metalloid to those atoms.", "The remaining notes are on the crystal's structure and ground state.", "r²SCAN can give a metal moments that are too large, or that the real one lacks, and can choose the wrong order."], "caution": "Some of these results are doubtful; see the notes after them.", "values": {"mean_charges_e": null}, "structure": {"cell": {"a": 4.391, "b": 14.434, "c": 11.011}, "sites": [["Sr", "4c", 0, 0.0789, 0.25], ["Sr", "8f", 0, 0.3559, 0.0673], ["Zn", "4c", 0, 0.7478, 0.25]], "relaxed_in": "r²SCAN", "starting_structure": "a calculated one from the Alexandria database"}, "ground_state": {"method": "r²SCAN", "program": "our DFT code", "energy_above_hull_meV_per_atom": 13, "magnetic_order": "ferromagnetic", "kind_of_order_is_decided_in_this_method": false}, "notes_on_the_results": {"notes": ["A run for this analysis departs from the ground state's: a moment differs by 1.23 μB. So one of the two isn't converged, or they are in different states. For that reason its figures, which follow, don't count as the crystal's values.", "Bader charges, in e, as each element's mean: Sr +0.82 and Zn −2.31.", "The density has maxima away from the nuclei, whose 0.14 electrons per formula unit belong to no atom.", "The atoms' regions have mean volumes, in Å³, of: Sr 36.7 and Zn 61.0.", "The remaining notes are on the crystal's structure and ground state.", "The magnetic order is undecided, since a rougher run with opposed spins, which are slight within the atomic spheres, ended near or below parallel spins and wasn't followed up."]}, "run_times": {"this_property": ["Our DFT code, r²SCAN single point with Bader charges, 2 runs (8 atoms, 288 k-points, spin-polarised): 2.4 to 5.1 min each on 16 vCPUs (AMD EPYC)."]}}